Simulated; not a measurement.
{"formula": "TlAgZrF6", "space_group": "P312", "property": "refractive index and optical absorption", "method": {"name": "r²SCAN by independent particles, moved to HSE06's gap, without excitons, local fields, phonons or spin–orbit coupling", "program": "dft", "known_error": "In our tests on 54 crystals with direct gaps over 1.2 eV, it missed the refractive index measured below the gap by 3% on average, while Abbe numbers were about a quarter too high, and absorption near the edge was often only half the measured."}, "notes": ["If p, d or f levels of Tl form a band edge, spin–orbit coupling mixes them, which can brighten a weak or forbidden transition, though not one that parity forbids.", "The onsets share the error of HSE06's gap. In our tests on ten halides of Tl or Pb, HSE06 without spin–orbit coupling missed the measured gap by 0.3 eV on average, either way.", "In our tests on five halides of Tl or Pb, HSE06's gap with the coupling was 0.4 to 1.0 eV narrower than the measured one.", "The remaining notes are on the crystal's structure and ground state.", "r²SCAN puts Cu's and Ag's filled d levels too high, so such a compound's gap is typically 1 to 2 eV too narrow, and can close.", "With spin–orbit coupling a gap in r²SCAN is usually too narrow, so it needn't be nearer the real one than the gap without."], "caution": "Some of these results are doubtful; see the notes after them.", "structure": {"cell": {"a": 6.137, "c": 5.402}, "sites": [["Tl", "1a", 0, 0, 0], ["Ag", "1d", "1/3", "2/3", 0.5], ["Zr", "1f", "2/3", "1/3", 0.5], ["F", "6l", 0.4016, 0.0535, 0.7095]], "relaxed_in": "r²SCAN", "starting_structure": "a calculated one from the Alexandria database"}, "values": {"refractive_index_at_long_wavelengths": 1.55, "electronic_permittivity": 2.41, "refractive_index_at_589_nm": 1.57, "refractive_index_at_589_nm_by_polarisation": {"across c": 1.57, "along c": 1.56}, "birefringence_at_long_wavelengths": 0.014, "birefringence_at_589_nm": 0.014, "abbe_number": 51, "onset_of_direct_absorption_at_1_per_μm_eV": 5.94, "onset_above_band_gap_eV": 0.56, "onset_of_direct_absorption_at_10_per_μm_eV": 6.66, "direct_absorption_at_589_nm_per_μm": 0, "efficiency_of_an_ideal_solar_cell_0.5_μm_thick_by_direct_absorption_percent": 0.0}, "ground_state": {"method": "r²SCAN", "program": "dft", "energy_above_hull_meV_per_atom": 59, "magnetic_order": "none"}, "notes_on_the_results": {"notes": ["Every transition is moved up by 1.52 eV, which makes the least direct gap 5.50 eV, as in HSE06. The band gap in HSE06 is 5.38 eV, and without phonons nothing is absorbed between the two.", "The transition across r²SCAN's least direct gap, at A, is weak: its Kane energy 2|p|²/m is 0.01 eV, as a mean over polarisations (0.02 across c and 0.00 along c). That is summed over the 2 transitions within about 0.03 eV of the lowest. The first transition at that point whose mean Kane energy is 1 eV or more lies 0.96 eV higher.", "Direct absorption that is under 1 per μm, but can still matter in a thick piece, begins at the least direct gap of 5.50 eV.", "The polarisations' onsets lie close together: their spread, from where one reaches 1 per μm to where all do, is 0.02 eV.", "Up to 13 eV, the mean ε₂, smoothed by 0.1 eV, has 6 peaks, of which the lowest in energy and the most prominent are 0.70 at 6.8 eV, 1.9 at 7.3 eV, 2.0 at 8.0 eV and 3.7 at 10.0 eV.", "Spin–orbit coupling, which is left out, narrows the least direct gap by 0.20 eV, and may move the onsets by as much.", "The remaining notes are on the crystal's structure and ground state.", "The crystal's relaxation began in space group C2 with 9 atoms in the primitive cell, and ended within 0.03 Å of the higher symmetry of space group P312."]}, "run_times": {"this_property": ["HSE06 single point with band energies (9 atoms, 36 k-points, bands at 6 k-points): 17 s on 16 vCPUs (Intel Xeon).", "r²SCAN single point with independent-particle optics (9 atoms, 90 k-points, 83 bands, k·p interpolation between the k-points): 30 s on 4 vCPUs (AMD EPYC).", "r²SCAN single point with independent-particle optics (9 atoms, 90 k-points, 1 k-point for the optics, 24 empty bands): 12 s on 4 vCPUs (AMD EPYC).", "Together these used 7.3 vCPU-minutes."]}}